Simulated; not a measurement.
{"subject": "Diffusion of S in place of Ni, with one Ni vacancy, along the Σ11 (113)[1-10] symmetric tilt boundary of NiSi2 (fluorite)", "series": ["Vacancies, alone or with a guest, diffusing along the Σ11 (113)[1-10] symmetric tilt boundary of NiSi2 (fluorite), in which the moving element changes", "Diffusion of S in place of Ni, with one Ni vacancy, along grain boundaries of NiSi2 (fluorite), in which the boundary changes"], "method": "Plane-wave PAW r²SCAN, at a cutoff of 480 eV, with no spin–orbit coupling, zero-point energy, tunnelling or entropy. The periodic cell has 126 sites and one defect, 8.5 Å from its images. Its size is fixed, as are the atoms at its second boundary, 11.7 Å away. The perfect crystal's cell has 96 sites, and meshes that are about as dense. A learned potential proposed the defect's forms and the hops between them, some of several atoms at once, within about 4.5 Å of the boundary. An optimiser of ours then relaxed on r²SCAN's forces the forms that might be lowest, and the forms and saddles of the lowest routes, aiming at 0.03 eV/Å, on 5 k-points and with a Gaussian smearing of 0.25 eV. Those runs had no spin. It passed by those of the host's hops that the potential, corrected by the case's DFT results, put about 0.3 eV or more under their route's top. For some lesser hop it found only a path that stays under the route's top, and no saddle. Hops in which atoms pass from site to site in a ring round the cell, or that take an antisite about half its width from the rest of the defect, were left out. Each relaxed hop was traced from end to end, in steps that move no atom by more than about 1 Å, so a short one may have no points but its ends and its top. No frequencies were calculated. Each energy is a single point on 35 k-points, with a search for lower electronic states, extrapolated from a smearing of 0.15 eV. There the program solves a few k-points and interpolates to the rest, and the search's trials take a coarser mesh. The other methods are such single points on r²SCAN's deciding structures, on 35 k-points, scaled to their own volume of NiSi2: PBEsol (360 eV, lengths × 1.0007) and RPBE (360 eV, lengths × 1.0174). Lengths, charges and moments are r²SCAN's. A route is a chain of hops that carries S on without end, at least partly along the named direction, and its migration barrier is its highest point over that defect's lowest form. A guest and its vacancy or extra atom travel together, within about half the cell's width, so routes on which they part are left out. Of the host's atoms only Ni was sent from site to site, so forms and routes with antisites weren't sought, though any that turned up count. They could raise or lower the barrier. Each migration barrier counts from the lowest state in its own cell, so where the boundary binds the mover it can have a higher one than the crystal and still carry more.", "known_errors": "In random cases without a gap, a second search, twice as hard and on another potential, changed the easiest direction's value by 0.03 eV on average (2% of the mean value), and by over 0.1 eV in 4 of 32, and the other direction's by 0.02 eV on average (1% of the mean value), and by over 0.1 eV in 3 of 32. In tests, mostly of metals' grain boundaries, a new search in a cell of about twice the area changed the easiest direction's value by 0.15 eV on average (8% of the mean value), and by over 0.1 eV in 7 of 12, and the other direction's by 0.13 eV on average (6% of the mean value), and by over 0.1 eV in 3 of 11. One ordered boundary or interface at 0 K isn't a real one, which is more disordered and has many routes. ", "lab_check": "Too few measurements could be compared to pass or fail our migration barriers in conducting compounds. The mean error of r²SCAN was 1.56 eV for 3 loosely measured activation energies of guests in films of TiN (205% of their size, with all of ours too high). Such measurements disagree widely, and a film may have open gaps between its grains.", "clean_boundary": {"method": "r²SCAN", "crystal": "fluorite", "sigma": 11, "disorientation_deg": 50.48, "energy_J_m2": 0.734, "excess_volume_A": 0.31, "work_of_separation_J_m2": 2.15, "roomiest_hole_radius_A": 2.31, "roomiest_hole_radius_in_the_bulk_A": 2.33, "repeat_in_coincidence_cells": 1, "found_by": "A search of 2,707 trials on interatomic potentials, ranked by the learned PET-MAD, varied the grains' slide, the boundary's number of atoms and its repeat, at the crystal's composition. r²SCAN relaxed the lowest candidates, and this is the lowest of those that ended soundly, or the simplest that ties with it.", "parted_faces": "That work of separation is to the faces that its cut leaves. "}, "doubts": ["At the boundary a lone Ni vacancy's lowest form has antisites in r²SCAN. Those weren't sought systematically beside the guest, so the pair may be only metastable, and its values don't compare with that vacancy's.", "Some of these results are doubtful; see the notes after them."], "in_the_perfect_crystal": [{"defect": "S in place of Ni, with one Ni vacancy", "searched": {"PET-MAD": {"starts": 108, "forms": 54, "paths": 470}, "r²SCAN": {"forms": 6, "paths": 4, "further_tops_looked_at": 6}}, "forms": [{"form": "A", "S": {"neighbours_A": {"Si": [2.25, 2.27, 2.57], "Ni": [2.49, 2.52]}, "next_atom_beyond_those_A": 2.94, "Voronoi_volume_A3": 16.1, "from_the_nearest_Ni_site_A": 1.96, "Bader_charge_e": -1.11}, "antisites": ["Si on Ni, 3.8 Å from the empty site"], "atoms_between_sites": ["S"], "element_of_the_empty_site": "Ni", "emptiest_Ni_site_before_it_was_emptied": {"neighbours_A": {"Si": [2.33, 2.33, 2.33, 2.33, 2.33, 2.33, 2.33, 2.33]}, "next_atom_beyond_those_A": 3.81, "Voronoi_volume_A3": 11.0}, "nearest_atom_to_that_site_now_A": 0.19, "S_to_that_A": 3.13, "host_atoms_well_off_their_sites": 1, "over_the_lowest_form_eV": {"r²SCAN": 0.0}}, {"form": "B", "S": {"neighbours_A": {"Ni": [2.11], "Si": [2.15, 2.26]}, "next_atom_beyond_those_A": 2.65, "Voronoi_volume_A3": 15.3, "from_the_nearest_Ni_site_A": 1.34, "Bader_charge_e": -1.27}, "antisites": ["Si on Ni, 3.8 Å from the empty site"], "atoms_between_sites": ["Ni", "S"], "element_of_the_empty_site": "Ni", "emptiest_Ni_site_before_it_was_emptied": {"neighbours_A": {"Si": [2.33, 2.33, 2.33, 2.33, 2.33, 2.33, 2.33, 2.33]}, "next_atom_beyond_those_A": 3.81, "Voronoi_volume_A3": 11.0}, "nearest_atom_to_that_site_now_A": 0.23, "S_to_that_A": 3.24, "host_atoms_well_off_their_sites": 2, "over_the_lowest_form_eV": {"r²SCAN": 2.01}}, {"form": "C", "S": {"neighbours_A": {"Si": [2.11, 2.27, 2.51], "Ni": [2.19]}, "next_atom_beyond_those_A": 2.89, "Voronoi_volume_A3": 14.9, "from_the_nearest_Ni_site_A": 1.18, "Bader_charge_e": -1.37}, "antisites": ["Ni on Si, 2.3 Å from the empty site", "Si on Ni, 3.8 Å from the empty site"], "atoms_between_sites": ["S"], "element_of_the_empty_site": "Ni", "emptiest_Ni_site_before_it_was_emptied": {"neighbours_A": {"Si": [2.33, 2.33, 2.33, 2.33, 2.33, 2.33, 2.33, 2.33]}, "next_atom_beyond_those_A": 3.81, "Voronoi_volume_A3": 11.0}, "nearest_atom_to_that_site_now_A": 0.24, "S_to_that_A": 3.67, "host_atoms_well_off_their_sites": 2, "over_the_lowest_form_eV": {"r²SCAN": 2.05}}], "main_hops": [{"hop": 1, "between_forms": ["C", "B"], "atoms_that_move_A": [["S", 1.54], ["Ni", 1.31], ["Si", 0.88]], "S_at_the_top": {"neighbours_A": {"Ni": [2.04], "Si": [2.1]}, "next_atom_beyond_those_A": 2.41, "Voronoi_volume_A3": 13.8, "Bader_charge_e": -1.25}, "top_over_its_two_ends_eV": {"r²SCAN": [0.6, 0.64]}, "top_over_the_lowest_form_eV": {"r²SCAN": 2.65}}], "lowest_route_in_any_direction": {"hops_in_a_repeat": 17, "repeat_A": 3.8, "highest_hop": 1, "migration_barrier_eV": {"r²SCAN": 2.65, "PBEsol": 2.31, "RPBE": 2.17}}}], "at_the_boundary": [{"defect": "S in place of Ni, with one Ni vacancy", "searched": {"PET-MAD": {"starts": 378, "forms": 336, "paths": 1218}, "r²SCAN": {"forms": 109, "paths": 59, "further_tops_looked_at": 118}}, "forms": [{"form": "A", "S": {"height_A": 0.19, "neighbours_A": {"Si": [2.14, 2.26], "Ni": [2.21]}, "next_atom_beyond_those_A": 2.82, "Voronoi_volume_A3": 17.4, "from_the_nearest_Ni_site_A": 2.28, "Bader_charge_e": -1.22}, "antisites": ["S on Si, 2.5 Å from the empty site", "Si on Ni, 4.0 Å from the empty site"], "atoms_between_sites": ["Si", "Si"], "element_of_the_empty_site": "Ni", "emptiest_Ni_site_before_it_was_emptied": {"height_A": 0.0, "neighbours_A": {"Si": [2.38, 2.38, 2.38, 2.38, 2.4, 2.41, 2.41, 2.5]}, "next_atom_beyond_those_A": 3.81, "Voronoi_volume_A3": 12.5}, "nearest_atom_to_that_site_now_A": 1.57, "S_to_that_A": 2.8, "host_atoms_well_off_their_sites": 2, "over_the_lowest_form_eV": {"r²SCAN": 0.0}}, {"form": "B", "S": {"height_A": 0.15, "neighbours_A": {"Si": [2.15, 2.26], "Ni": [2.21]}, "next_atom_beyond_those_A": 2.83, "Voronoi_volume_A3": 17.6, "from_the_nearest_Ni_site_A": 2.26, "Bader_charge_e": -1.22}, "antisites": ["S on Si, 2.5 Å from the empty site", "Si on Ni, 4.0 Å from the empty site"], "atoms_between_sites": ["Si"], "element_of_the_empty_site": "Ni", "emptiest_Ni_site_before_it_was_emptied": {"height_A": 0.0, "neighbours_A": {"Si": [2.38, 2.38, 2.38, 2.38, 2.4, 2.41, 2.41, 2.5]}, "next_atom_beyond_those_A": 3.81, "Voronoi_volume_A3": 12.5}, "nearest_atom_to_that_site_now_A": 2.25, "S_to_that_A": 2.84, "host_atoms_well_off_their_sites": 1, "over_the_lowest_form_eV": {"r²SCAN": 0.03}}, {"form": "C", "S": {"height_A": 0.48, "neighbours_A": {"Si": [2.12, 2.23]}, "next_atom_beyond_those_A": 2.58, "Voronoi_volume_A3": 18.4, "from_the_nearest_Ni_site_A": 1.73, "Bader_charge_e": -1.34}, "antisites": ["Si on Ni, 3.9 Å from the empty site"], "atoms_between_sites": ["S", "Si", "Si", "Si"], "element_of_the_empty_site": "Ni", "emptiest_Ni_site_before_it_was_emptied": {"height_A": 1.94, "neighbours_A": {"Si": [2.25, 2.25, 2.29, 2.29, 2.34, 2.35, 2.37]}, "next_atom_beyond_those_A": 3.23, "Voronoi_volume_A3": 11.8}, "nearest_atom_to_that_site_now_A": 0.69, "S_to_that_A": 2.6, "host_atoms_well_off_their_sites": 3, "over_the_lowest_form_eV": {"r²SCAN": 0.04}}, {"form": "D", "S": {"height_A": 0.8, "neighbours_A": {"Si": [2.12, 2.37, 2.57], "Ni": [2.31]}, "next_atom_beyond_those_A": 2.9, "Voronoi_volume_A3": 17.2, "from_the_nearest_Ni_site_A": 2.19, "Bader_charge_e": -1.18}, "emptiest_Ni_site_before_it_was_emptied": {"height_A": 0.0, "neighbours_A": {"Si": [2.38, 2.38, 2.38, 2.38, 2.4, 2.41, 2.41, 2.5]}, "next_atom_beyond_those_A": 3.81, "Voronoi_volume_A3": 12.5}, "nearest_atom_to_that_site_now_A": 1.68, "S_to_that_A": 3.78, "host_atoms_well_off_their_sites": 1, "over_the_lowest_form_eV": {"r²SCAN": 0.94}}, {"form": "E", "S": {"height_A": 0.29, "neighbours_A": {"Si": [2.22, 2.24, 2.25]}, "next_atom_beyond_those_A": 2.89, "Voronoi_volume_A3": 16.6, "from_the_nearest_Ni_site_A": 1.16, "Bader_charge_e": -1.45}, "emptiest_Ni_site_before_it_was_emptied": {"height_A": 1.94, "neighbours_A": {"Si": [2.25, 2.25, 2.29, 2.29, 2.34, 2.35, 2.37]}, "next_atom_beyond_those_A": 3.23, "Voronoi_volume_A3": 11.8}, "nearest_atom_to_that_site_now_A": 1.81, "S_to_that_A": 2.95, "over_the_lowest_form_eV": {"r²SCAN": 1.0}}, {"form": "F", "S": {"height_A": 0.2, "neighbours_A": {"Si": [2.12, 2.31], "Ni": [2.22]}, "next_atom_beyond_those_A": 2.8, "Voronoi_volume_A3": 16.8, "from_the_nearest_Ni_site_A": 2.39, "Bader_charge_e": -1.18}, "emptiest_Ni_site_before_it_was_emptied": {"height_A": 0.0, "neighbours_A": {"Si": [2.38, 2.38, 2.38, 2.38, 2.4, 2.41, 2.41, 2.5]}, "next_atom_beyond_those_A": 3.81, "Voronoi_volume_A3": 12.5}, "nearest_atom_to_that_site_now_A": 1.53, "S_to_that_A": 2.89, "host_atoms_well_off_their_sites": 5, "over_the_lowest_form_eV": {"r²SCAN": 1.63}}, {"form": "G", "S": {"height_A": 0.02, "neighbours_A": {"Si": [2.2, 2.26, 2.27]}, "next_atom_beyond_those_A": 2.81, "Voronoi_volume_A3": 16.9, "from_the_nearest_Ni_site_A": 0.93, "Bader_charge_e": -1.45}, "emptiest_Ni_site_before_it_was_emptied": {"height_A": 1.94, "neighbours_A": {"Si": [2.25, 2.25, 2.29, 2.29, 2.34, 2.35, 2.37]}, "next_atom_beyond_those_A": 3.23, "Voronoi_volume_A3": 11.8}, "nearest_atom_to_that_site_now_A": 2.0, "S_to_that_A": 3.74, "host_atoms_well_off_their_sites": 2, "over_the_lowest_form_eV": {"r²SCAN": 2.25}}], "main_hops": [{"hop": 1, "between_forms": ["one that isn't listed", "one that isn't listed"], "atoms_that_move_A": [["Ni", 2.39]], "Ni_at_the_top": {"height_A": 0.43, "neighbours_A": {"Si": [2.32, 2.32, 2.34, 2.39, 2.65, 2.76, 2.93], "S": [2.33], "Ni": [3.01]}, "next_atom_beyond_those_A": 3.45, "Voronoi_volume_A3": 13.3, "Bader_charge_e": -0.25}, "top_over_the_lowest_form_eV": {"r²SCAN": 1.89}}, {"hop": 2, "between_forms": ["D", "F"], "atoms_that_move_A": [["Ni", 1.36], ["Si", 1.26], ["S", 1.06], ["Si", 0.99]], "S_at_the_top": {"height_A": 0.38, "neighbours_A": {"Si": [2.12, 2.3], "Ni": [2.19]}, "next_atom_beyond_those_A": 2.93, "Voronoi_volume_A3": 17.1, "Bader_charge_e": -1.19}, "top_over_its_two_ends_eV": {"r²SCAN": [1.0, 0.31]}, "top_over_the_lowest_form_eV": {"r²SCAN": 1.93}}, {"hop": 3, "between_forms": ["one that isn't listed", "F"], "atoms_that_move_A": [["S", 1.15]], "S_at_the_top": {"height_A": 0.35, "neighbours_A": {"Si": [2.2, 2.29], "Ni": [2.23]}, "next_atom_beyond_those_A": 2.6, "Voronoi_volume_A3": 16.9, "Bader_charge_e": -1.16}, "top_over_the_lowest_form_eV": {"r²SCAN": 1.95}}, {"hop": 4, "between_forms": ["one that isn't listed", "one that isn't listed"], "atoms_that_move_A": [["Ni", 2.07]], "Ni_at_the_top": {"height_A": 0.56, "neighbours_A": {"Si": [2.24, 2.26, 2.26, 2.29]}, "next_atom_beyond_those_A": 2.83, "Voronoi_volume_A3": 15.3, "Bader_charge_e": -0.36}, "top_over_the_lowest_form_eV": {"r²SCAN": 2.59}}, {"hop": 5, "between_forms": ["one that isn't listed", "one that isn't listed"], "atoms_that_move_A": [["Ni", 2.32]], "Ni_at_the_top": {"height_A": 2.45, "neighbours_A": {"Si": [2.15, 2.18, 2.21, 2.3, 2.49]}, "next_atom_beyond_those_A": 2.73, "Voronoi_volume_A3": 12.7, "Bader_charge_e": -0.72}, "top_over_the_lowest_form_eV": {"r²SCAN": 2.63}}, {"hop": 6, "between_forms": ["E", "G"], "atoms_that_move_A": [["Ni", 2.07], ["Si", 1.75], ["S", 1.16]], "S_at_the_top": {"height_A": 0.05, "neighbours_A": {"Si": [2.2, 2.28, 2.29]}, "next_atom_beyond_those_A": 2.81, "Voronoi_volume_A3": 17.2}, "top_over_its_two_ends_eV": {"r²SCAN": [1.63, 0.39]}, "top_over_the_lowest_form_eV": {"r²SCAN": 2.63}}], "lowest_route_along_[1-10]": {"hops_in_a_repeat": 10, "repeat_A": {"[1-10]": 3.81, "[33-2]": 0.0}, "highest_hop": 3, "migration_barrier_eV": {"r²SCAN": 1.95, "PBEsol": 1.86, "RPBE": 1.64}}, "lowest_route_along_[33-2]": {"hops_in_a_repeat": 40, "repeat_A": {"[1-10]": 1.9, "[33-2]": 6.32}, "highest_hop": 6, "migration_barrier_eV": {"r²SCAN": 2.63, "PBEsol": 2.52, "RPBE": 2.19}}}], "result": {"in the perfect crystal": {"migration_barrier_eV": {"r²SCAN": 2.65, "PBEsol": 2.31, "RPBE": 2.17}}, "along [1-10]": {"migration_barrier_eV": {"r²SCAN": 1.95, "PBEsol": 1.86, "RPBE": 1.64}}, "along [33-2]": {"migration_barrier_eV": {"r²SCAN": 2.63, "PBEsol": 2.52, "RPBE": 2.19}}, "segregation_energy_eV_negative_if_bound": {"r²SCAN": -1.86, "PBEsol": -1.72, "RPBE": -1.61}, "easiest_top_over_the_lowest_state_in_the_perfect_crystal_eV": {"r²SCAN": 0.09, "PBEsol": 0.14, "RPBE": 0.03}, "easiest_direction_less_the_perfect_crystal_eV": {"r²SCAN": -0.7, "PBEsol": -0.45, "RPBE": -0.53}, "agreement": "The methods agree on the sign. In r²SCAN, PBEsol and RPBE the migration barrier is lower along the boundary. They span 0.25 eV, or 36% of the largest.", "with_the_segregation_energy_counted": {"about": "That difference plus the segregation energy is the change in the activation energy of the flux that this defect carries, while it's dilute and in equilibrium with the perfect crystal. A strongly bound one soon fills its sites, and then gains less. Another defect may carry more.", "easiest_direction_less_the_perfect_crystal_eV": {"r²SCAN": -2.56, "PBEsol": -2.17, "RPBE": -2.14}, "agreement": "The methods agree on the sign. In r²SCAN, PBEsol and RPBE that flux has a lower activation energy along the boundary. They span 0.42 eV, or 16% of the largest."}, "log10_rates": {"about": "The common logarithm of (kT/h) exp(−E/kT), per second, with that migration barrier as E. The prefactor is assumed, and entropies and correlation are left out, so it may be off by a few powers of ten. It's for a defect that is already there.", "at_100_C": {"easiest direction": {"r²SCAN": -13.4, "PBEsol": -12.2, "RPBE": -9.3, "spread": 4.1}, "perfect crystal": {"r²SCAN": -22.9, "PBEsol": -18.3, "RPBE": -16.4, "spread": 6.5}}, "at_400_C": {"easiest direction": {"r²SCAN": -1.5, "PBEsol": -0.8, "RPBE": 0.9, "spread": 2.4}, "perfect crystal": {"r²SCAN": -6.7, "PBEsol": -4.1, "RPBE": -3.1, "spread": 3.6}}}}, "structures": {"of": "S in place of Ni, with one Ni vacancy, at the boundary, relaxed in r²SCAN", "cell_A": [[5.7128, -6.3158, 0.0], [5.7128, 6.3158, 0.0], [0.0, 0.0, 23.3645]], "boundary_at_z_A": 11.68, "symbols": "Si Si Si Si Si Si Si Si Si Si Si Si Ni Ni Ni Ni Ni Ni Ni Ni Ni Si Si Si Si Si Si Si Si Si Si Si Si Si Si Si Si Si Si Si Si Si Si Si Si Si Si Si Si Si Si Si Si Si Si Si Si Si Si Si Si Si Si Si Si Si Si Si Si Si Si Si Si Si Si Si Si Si Si Si Si Si Si Si Si Si Si Si Si Si Si Si Si Ni Ni Ni Ni Ni Ni Ni Ni Ni Ni Ni Ni Ni Ni Ni Ni Ni Ni Ni Ni Ni Ni Ni Ni Ni Ni Ni Ni Ni Ni Ni S", "lowest_form_A": [[1.29, 2.95, 0.0], [3.23, 4.45, 0.0], [5.58, 6.23, 1.33], [5.58, 6.23, 22.03], [5.1, 2.95, 0.0], [7.04, 4.45, 0.0], [9.38, 6.23, 1.33], [9.38, 6.23, 22.03], [8.91, 2.95, 0.0], [10.85, 4.45, 0.0], [13.19, 6.23, 1.33], [13.19, 6.23, 22.03], [1.74, 0.5, 0.0], [1.96, 3.96, 1.94], [1.96, 3.96, 21.42], [5.55, 0.5, 0.0], [5.77, 3.96, 1.94], [5.77, 3.96, 21.42], [9.36, 0.5, 0.0], [9.58, 3.96, 1.94], [9.58, 3.96, 21.42], [1.85, 1.62, 2.09], [3.84, 3.44, 3.06], [1.89, 5.13, 3.86], [1.88, 0.53, 4.57], [3.77, 2.29, 5.35], [1.88, 4.03, 6.29], [3.8, 5.76, 7.12], [3.76, 1.22, 7.82], [1.79, 2.87, 8.62], [3.82, 4.86, 9.59], [0.23, 0.06, 10.3], [1.98, 1.84, 12.16], [3.61, 2.49, 10.17], [0.13, 0.08, 12.98], [3.74, 4.75, 13.9], [1.95, 2.96, 14.74], [3.85, 1.21, 15.53], [3.81, 5.79, 16.26], [1.9, 4.04, 17.1], [3.81, 2.31, 18.01], [1.91, 0.55, 18.77], [1.91, 5.14, 19.52], [3.84, 3.45, 20.3], [1.87, 1.63, 21.28], [5.66, 1.62, 2.08], [7.64, 3.44, 3.06], [5.7, 5.13, 3.86], [5.68, 0.54, 4.59], [7.58, 2.29, 5.36], [5.71, 4.03, 6.32], [7.62, 5.77, 7.1], [7.57, 1.18, 7.83], [5.66, 2.86, 8.67], [7.67, 4.67, 9.61], [3.9, 0.07, 10.43], [6.51, 1.76, 11.74], [8.41, 3.47, 11.71], [3.89, 0.14, 13.03], [7.65, 4.67, 13.78], [5.79, 2.89, 14.77], [7.63, 1.21, 15.58], [7.63, 5.79, 16.24], [5.73, 4.06, 17.04], [7.63, 2.3, 18.02], [5.71, 0.55, 18.8], [5.72, 5.14, 19.51], [7.65, 3.45, 20.3], [5.68, 1.63, 21.28], [9.47, 1.62, 2.09], [11.45, 3.43, 3.05], [9.5, 5.14, 3.85], [9.49, 0.54, 4.58], [11.38, 2.29, 5.34], [9.52, 4.04, 6.34], [11.41, 5.78, 7.08], [11.39, 1.16, 7.81], [9.49, 2.9, 8.61], [11.44, 4.67, 9.63], [7.73, 0.04, 10.33], [9.83, 1.05, 11.5], [10.8, 3.45, 11.7], [7.79, 0.01, 13.08], [11.46, 4.7, 13.79], [9.61, 2.88, 14.73], [11.45, 1.2, 15.52], [11.39, 5.81, 16.32], [9.54, 4.04, 17.04], [11.44, 2.3, 18.01], [9.53, 0.55, 18.79], [9.51, 5.14, 19.52], [11.46, 3.43, 20.32], [9.5, 1.63, 21.27], [3.78, 1.09, 3.36], [3.8, 4.61, 5.15], [1.85, 1.72, 6.55], [1.86, 5.21, 8.29], [3.83, 2.43, 13.62], [1.83, 5.27, 15.16], [1.93, 1.74, 16.77], [3.82, 4.62, 18.23], [3.8, 1.1, 20.01], [7.58, 1.08, 3.36], [7.62, 4.59, 5.14], [5.67, 1.74, 6.57], [5.74, 5.2, 8.33], [7.6, 2.35, 9.79], [7.73, 5.8, 11.71], [7.7, 2.33, 13.62], [5.72, 5.25, 15.0], [5.72, 1.76, 16.84], [7.63, 4.62, 18.21], [7.61, 1.1, 20.02], [11.39, 1.08, 3.35], [11.4, 4.6, 5.12], [9.48, 1.72, 6.55], [9.54, 5.29, 8.36], [11.34, 2.31, 9.77], [11.56, 5.88, 11.72], [11.55, 2.36, 13.56], [9.53, 5.24, 15.03], [9.55, 1.73, 16.82], [11.42, 4.6, 18.27], [11.43, 1.09, 20.01], [4.93, 3.2, 11.87]], "top_of_the_easiest_route_A": [[1.29, 2.95, 0.0], [3.23, 4.45, 0.0], [5.58, 6.23, 1.33], [5.58, 6.23, 22.03], [5.1, 2.95, 0.0], [7.04, 4.45, 0.0], [9.38, 6.23, 1.33], [9.38, 6.23, 22.03], [8.91, 2.95, 0.0], [10.85, 4.45, 0.0], [13.19, 6.23, 1.33], [13.19, 6.23, 22.03], [1.74, 0.5, 0.0], [1.96, 3.96, 1.94], [1.96, 3.96, 21.42], [5.55, 0.5, 0.0], [5.77, 3.96, 1.94], [5.77, 3.96, 21.42], [9.36, 0.5, 0.0], [9.58, 3.96, 1.94], [9.58, 3.96, 21.42], [1.86, 1.63, 2.08], [3.84, 3.44, 3.06], [1.88, 5.14, 3.86], [1.87, 0.55, 4.54], [3.75, 2.31, 5.35], [1.9, 4.06, 6.29], [3.78, 5.78, 7.1], [3.63, 1.2, 7.96], [1.61, 2.85, 8.55], [3.88, 5.11, 9.6], [0.52, 0.48, 10.1], [1.98, 1.72, 12.52], [4.65, 2.57, 10.56], [0.07, 0.01, 13.0], [3.82, 4.63, 13.89], [1.95, 2.92, 14.8], [3.83, 1.12, 15.66], [3.84, 5.76, 16.26], [1.92, 4.04, 17.09], [3.82, 2.3, 18.02], [1.9, 0.53, 18.8], [1.92, 5.13, 19.52], [3.84, 3.44, 20.31], [1.87, 1.63, 21.28], [5.65, 1.62, 2.08], [7.64, 3.44, 3.06], [5.7, 5.15, 3.84], [5.64, 0.58, 4.64], [7.52, 2.31, 5.38], [5.71, 4.12, 6.31], [7.69, 5.8, 7.06], [7.57, 1.16, 7.8], [5.85, 3.06, 8.63], [7.65, 4.68, 9.6], [3.99, -0.11, 10.43], [5.76, 1.76, 12.45], [8.37, 3.37, 11.65], [3.94, 0.06, 13.06], [7.66, 4.67, 13.76], [5.78, 2.92, 14.78], [7.64, 1.19, 15.54], [7.65, 5.77, 16.27], [5.74, 4.04, 17.08], [7.64, 2.29, 18.02], [5.72, 0.54, 18.8], [5.73, 5.13, 19.51], [7.65, 3.44, 20.31], [5.68, 1.62, 21.28], [9.44, 1.62, 2.09], [11.45, 3.46, 3.05], [9.51, 5.14, 3.84], [9.49, 0.55, 4.53], [11.35, 2.31, 5.3], [9.51, 4.03, 6.31], [11.42, 5.82, 7.12], [11.34, 1.31, 7.75], [9.62, 2.87, 8.57], [11.44, 4.53, 9.69], [7.57, 0.2, 10.3], [9.86, 0.66, 11.37], [10.76, 3.27, 11.65], [7.82, 0.09, 12.99], [11.48, 4.64, 13.77], [9.58, 2.85, 14.71], [11.44, 1.18, 15.55], [11.44, 5.78, 16.27], [9.54, 4.01, 17.05], [11.42, 2.29, 18.02], [9.52, 0.54, 18.79], [9.53, 5.14, 19.52], [11.46, 3.44, 20.32], [9.49, 1.63, 21.28], [3.77, 1.09, 3.35], [3.81, 4.62, 5.12], [1.84, 1.75, 6.47], [1.87, 5.17, 8.36], [3.87, 2.26, 13.77], [1.9, 5.24, 15.08], [1.91, 1.73, 16.83], [3.83, 4.6, 18.24], [3.8, 1.09, 20.01], [7.54, 1.1, 3.38], [7.61, 4.61, 5.11], [5.58, 1.81, 6.68], [5.79, 5.39, 8.29], [7.74, 2.39, 9.68], [7.78, 5.87, 11.7], [7.63, 2.37, 13.59], [5.76, 5.24, 15.06], [5.74, 1.73, 16.83], [7.65, 4.6, 18.24], [7.62, 1.09, 20.01], [11.38, 1.11, 3.31], [11.41, 4.64, 5.13], [9.43, 1.71, 6.48], [9.59, 5.19, 8.35], [14.02, 1.63, 10.13], [11.59, 5.86, 11.76], [11.54, 2.32, 13.6], [9.55, 5.2, 15.04], [9.54, 1.71, 16.81], [11.43, 4.6, 18.25], [11.42, 1.09, 20.02], [2.8, 3.5, 11.33]]}, "notes_on_the_results": {"doubts": ["For S in place of Ni, with one Ni vacancy, at the boundary: in this narrow cell it can travel through its periodic image, by a closed row of displaced atoms or by leaving a part of itself behind, which is no lone defect's route. Such forms, and the hops whose proposed paths do so, were set aside. ", "For S in place of Ni, with one Ni vacancy, at the boundary: its lowest form has an atom on another element's site, and might come apart. Such forms weren't sought systematically, so other cells may have one that was missed. In r²SCAN, at the relaxations' settings, it lies 0.34 eV under the lowest relaxed form with none, from which its barriers would be that much lower.", "For S in place of Ni, with one Ni vacancy, at the boundary: its route along [1-10] passes a form with an atom on another element's site, and such routes weren't sought systematically.", "For S in place of Ni, with one Ni vacancy, at the boundary: its route along [33-2] passes a form with an atom on another element's site, and such routes weren't sought systematically.", "For S in place of Ni, with one Ni vacancy, in the perfect crystal: its lowest form has an atom on another element's site, and might come apart. Such forms weren't sought systematically, so other cells may have one that was missed. In r²SCAN, at the relaxations' settings, it lies 0.69 eV under the lowest relaxed form with none, from which its barriers would be that much lower.", "For S in place of Ni, with one Ni vacancy, in the perfect crystal: its route in any direction passes a form with an atom on another element's site, and such routes weren't sought systematically.", "In the perfect crystal a lone Ni vacancy's lowest route passes through antisites in r²SCAN. Those weren't sought systematically beside the guest, so the guest's barrier may be too high, and its values don't compare with that vacancy's."]}, "run_times": ["search for forms and paths on the learned potential PET-MAD, 2 runs (125 atoms): 2,564 to 5,780 s each on 16 vCPUs (AMD EPYC, Intel Xeon).", "r²SCAN relaxations of forms, paths and saddles in the DFT code, 43 runs (125 atoms): 10 to 257 s each on one H100.", "force constants on the learned potential PET-MAD, from which DFT's optimiser starts, 35 runs (125 atoms): 35 to 412 s each on 8 vCPUs (AMD EPYC, Intel Xeon).", "search for forms and paths on the learned potential PET-MAD, 32 runs (95 to 125 atoms): 3 to 2,658 s each on 8 vCPUs (AMD EPYC, Intel Xeon).", "r²SCAN single point, with a search for lower electronic states, in the DFT code, 13 runs (125 atoms): 29 to 47 s each on one H100.", "PBEsol stresses of the perfect crystal, for its lattice, in the DFT code (3 atoms): 6 s on 16 vCPUs (AMD EPYC).", "PBEsol single point, with a search for lower electronic states, in the DFT code, 10 runs (95 to 126 atoms): 203 to 443 s each on 8 vCPUs (AMD EPYC, AMD EPYC 9755).", "RPBE stresses of the perfect crystal, for its lattice, in the DFT code (3 atoms): 6 s on 16 vCPUs (AMD EPYC).", "RPBE single point, with a search for lower electronic states, in the DFT code, 10 runs (95 to 126 atoms): 197 to 489 s each on 8 vCPUs (AMD EPYC, AMD EPYC 9755).", "r²SCAN single point, with a search for lower electronic states, in the DFT code (126 atoms): 26 s on one H200.", "r²SCAN relaxations of forms, paths and saddles in the DFT code, 11 runs (95 atoms): 57 to 1,556 s each on 8 vCPUs (AMD EPYC 9755, Intel Xeon).", "r²SCAN single point, with a search for lower electronic states, in the DFT code, 5 runs (95 to 96 atoms): 429 to 548 s each on 8 vCPUs (AMD EPYC, AMD EPYC 9755)."]}